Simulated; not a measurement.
{"formula": "CaNiGa", "space_group": "Pnma", "property": "plasma frequency and Fermi velocity", "method": {"name": "r²SCAN", "program": "The DFT code and BoltzTraP2 26.3.1", "known_error": "In our tests on 28 metals, its plasma frequencies missed the measured ones by 13% in the median and were mostly too high, most of all in the magnets Fe and FeSn, at 1.7 and 2.6 times the measured."}, "notes": ["BoltzTraP2 interpolated the bands from 432 irreducible k-points. The sums over the Fermi surface are at 300 K, without spin–orbit coupling. The plasma frequency is Drude's, unscreened. All electrons are taken to have one mean free path λ, which isn't calculated. Correlations that make electrons heavier are left out."], "caution": "The crystal's structure or ground state is in some doubt; see the notes after the results.", "structure": {"cell": {"a": 7.202, "b": 4.415, "c": 6.868}, "sites": [["Ca", "4c", 0.0157, 0.25, 0.1865], ["Ni", "4c", 0.3497, 0.25, 0.9242], ["Ga", "4c", 0.1863, 0.25, 0.6047]], "relaxed_in": "r²SCAN", "starting_structure": "a guess, made by putting other elements into another crystal's structure, and relaxing or resizing it with learned potentials"}, "values": {"plasma_frequency_eV": 3.48, "rms_fermi_velocity_1e5_m_per_s": 4.07, "resistivity_times_mean_free_path_1e-16_ohm_m2": 17.4, "lowest_plasma_frequency_eV": 3.09, "highest_plasma_frequency_eV": 3.87, "resistivity_times_mean_free_path_along_best_axis_1e-16_ohm_m2": 14.1, "resistivity_times_mean_free_path_along_worst_axis_1e-16_ohm_m2": 22.3}, "ground_state": {"method": "r²SCAN", "program": "dft", "energy_above_hull_meV_per_atom": 47, "magnetic_order": "none"}, "notes_on_the_results": {"notes": ["The plasma frequency is 3.87 eV along b, 3.43 along a and 3.09 along c, with a root mean square of 3.48. On their own k-mesh, these sums have 0.51 states per eV and atom at the Fermi level.", "The resistivity times λ is 14.1 × 10⁻¹⁶ Ω m² along b, 17.6 along a and 22.3 along c, with a harmonic mean of 17.4.", "The remaining notes are on the crystal's structure and ground state.", "Another structure of this formula, one from Alexandria in space group P4/nmm, lies 20 meV per atom below the crystal."]}, "run_times": {"this_property": ["r²SCAN single point with band energies, 5 runs (12 atoms, 192 k-points): from 10 s (bands at 432 k-points) to 63 s (bands at 320 k-points) on 16 vCPUs, summing to 2.3 min.", "BoltzTraP2, band interpolation and Boltzmann transport, 3 runs (12 atoms, 7 bands): from 3 s (72 irreducible k-points) to 4 s (432 irreducible k-points) on 4 vCPUs (AMD EPYC), summing to 11 s.", "Together these used 37 vCPU-minutes."]}}